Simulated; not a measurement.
{"material": "β-AlGaO₃/β-Al₀.₇₅Ga₁.₂₅O₃ on β-AlGaO₃(010)", "family": "junctions of β-Ga₂O₃'s alloys", "design": {"substrate": "beta-AlGaO3", "face": "010", "first": "beta-AlGaO3", "second": "beta-Al0.75Ga1.25O3"}, "junction": "β-AlGaO₃/β-Al₀.₇₅Ga₁.₂₅O₃ on β-AlGaO₃(010)", "structure": "β-gallia", "substrate": "β-AlGaO₃", "face": "(010)", "method": {"program": "dft", "version": "0.2.0 for most permittivities and relaxations of superlattices", "settings": "PAW at 520 eV. Each layer is relaxed in r²SCAN as a strained bulk crystal. Its band edges are those of a dielectric-dependent hybrid, which is PBE0 with its share of exact exchange set once to the inverse of the layer's electronic permittivity in r²SCAN. r²SCAN adds the shifts from a finer k-mesh and from spin–orbit coupling. The potentials at the atoms of an r²SCAN superlattice line up the two layers, whose middles are held while the interfaces relax, and the barriers are the mean of its two interfaces'."}, "check_against_measurements": {"summary": "The barrier for electrons was compared with 10 measured junctions of β-(Al,Ga)₂O₃ on β-Ga₂O₃ (Bhuiyan et al., 2020, 2021 and 2023; Wakabayashi et al., 2018), each a valence offset from photoemission plus measured gaps, with up to 52% Al, which was rounded to eighths. Its mean error was 0.07 eV in a value and 0.12 eV in a change between two junctions, but nine of the ten come from one laboratory and are uncertain by 0.15 to 0.2 eV, and four are on (100), which isn't offered here since its calculated value depends by up to 0.2 eV on where the alloy's cell is cut. The barrier for holes, on which the type of alignment rests, failed its check, and the face's effect, alloys with In or more Al, other substrates and the gaps are unchecked.", "properties": {"barrier for electrons": {"bar": "met", "least_change_taken_as_resolved": "0.2 eV"}}, "failed": {"barrier for holes": "an error in a change of 0.133 eV, against a bar of 0.06 and 0.125 for predicting no change"}}, "warnings": "An alloy is one small ordered cell, the interfaces are undoped, and the atoms don't vibrate. Whether a layer could be grown, or would relax its strain, separate or take another structure, is untested.", "definitions": "The barrier for electrons is the second layer's conduction edge less the first's, and that for holes is the first's valence edge less the second's. Of the four methods, the last is the result, and the only one that the check against measurements speaks of. The substrate only sets the lattice in the plane. Strain is positive under tension, against a lattice that in an alloy is interpolated linearly between calculated ones.", "barriers_from_the_first_layer_into_the_second_eV": {"r²SCAN": {"electrons": -0.311, "holes": 0.073}, "HSE06": {"electrons": -0.301, "holes": 0.047}, "dielectric-dependent hybrid": {"electrons": -0.339, "holes": -0.022}, "that hybrid with spin–orbit coupling": {"electrons": -0.339, "holes": -0.022}}, "calculated_alignment": "between straddling and staggered, as one barrier is under 0.1 eV", "layers": [{"material": "β-AlGaO₃", "is_an_ordered_model_of_an_alloy": true, "strains_along_the_cell_vectors_in_the_plane_percent": [0.0, 0.0], "principal_strains_in_the_plane_percent": [-0.0, 0.0], "strain_along_the_growth_percent": -0.76, "mean_bonds_A": {"Al–O": 1.927, "Ga–O in tetrahedra": 1.84}, "electronic_permittivity_r2scan": 3.34, "share_of_exact_exchange": 0.3, "orbitals_of_the_edges_r2scan": {"valence": {"O 2p": 0.981, "Ga 4p": 0.007}, "conduction": {"O 2s": 0.31, "O 2p": 0.059, "Al 3s": 0.195, "Ga 4s": 0.426, "Ga 4p": 0.009}}, "gap_eV": {"r²SCAN": 3.986, "HSE06": 5.139, "dielectric-dependent hybrid": 6.405, "that hybrid with spin–orbit coupling": 6.405}, "structure_before_relaxing_A": {"symbols": ["O", "O", "O", "O", "O", "O", "O", "O", "O", "O", "O", "O", "Al", "Al", "Al", "Al", "Ga", "Ga", "Ga", "Ga"], "cell": [[5.714, 0.0, 0.0], [-2.896094, 11.677226, 0.0], [0.0, 0.0, 2.974]], "positions": [[0.150684, 1.926742, 0.0], [2.715958, 2.02016, 0.0], [0.032035, 5.791904, 0.0], [2.78587, 5.885322, 0.0], [0.101948, 9.657066, 0.0], [2.667221, 9.750483, 0.0], [4.233918, 0.046709, 1.487], [1.549995, 3.818453, 1.487], [4.115268, 3.911871, 1.487], [-1.297363, 7.765355, 1.487], [1.267911, 7.858773, 1.487], [-1.416012, 11.630517, 1.487], [2.935132, 3.970257, 0.0], [-0.117226, 7.706969, 0.0], [1.330821, 1.868356, 1.487], [1.487085, 9.80887, 1.487], [4.281982, 1.05095, 0.0], [-1.464076, 10.626275, 0.0], [-0.016029, 4.787663, 1.487], [2.833934, 6.889563, 1.487]]}, "structure_after_relaxing_A": {"symbols": ["O", "O", "O", "O", "O", "O", "O", "O", "O", "O", "O", "O", "Al", "Al", "Al", "Al", "Ga", "Ga", "Ga", "Ga"], "cell": [[5.714, 0.0, 0.0], [-2.896094, 11.677226, 0.0], [0.0, 0.0, 2.9515]], "positions": [[0.190541, 1.925384, -0.0], [2.701539, 2.04599, 0.0], [0.028913, 5.857295, -0.0], [2.788993, 5.81993, 0.0], [0.116366, 9.631236, -0.0], [2.627364, 9.751842, -0.0], [4.23704, -0.018682, 1.47575], [1.564414, 3.792623, 1.47575], [4.075411, 3.913229, 1.47575], [-1.257506, 7.763997, 1.47575], [1.253492, 7.884603, 1.47575], [-1.419134, 11.695908, 1.47575], [2.910021, 3.966906, -0.0], [-0.092116, 7.71032, 0.0], [1.355932, 1.871707, 1.47575], [1.461974, 9.805519, 1.47575], [4.291152, 1.06268, 0.0], [-1.473246, 10.614546, -0.0], [-0.025199, 4.775933, 1.47575], [2.843104, 6.901293, 1.47575]]}}, {"material": "β-Al₀.₇₅Ga₁.₂₅O₃", "is_an_ordered_model_of_an_alloy": true, "strains_along_the_cell_vectors_in_the_plane_percent": [-0.42, -0.46], "principal_strains_in_the_plane_percent": [-0.48, -0.41], "strain_along_the_growth_percent": -0.34, "mean_bonds_A": {"Al–O": 1.929, "Ga–O": 1.981, "Ga–O in tetrahedra": 1.838}, "electronic_permittivity_r2scan": 3.44, "share_of_exact_exchange": 0.291, "orbitals_of_the_edges_r2scan": {"valence": {"O 2p": 0.985, "Ga 3d": 0.005}, "conduction": {"O 2s": 0.311, "O 2p": 0.053, "Al 3s": 0.129, "Ga 4s": 0.496, "Ga 4p": 0.01}}, "gap_eV": {"r²SCAN": 3.748, "HSE06": 4.885, "dielectric-dependent hybrid": 6.044, "that hybrid with spin–orbit coupling": 6.045}, "structure_before_relaxing_A": {"symbols": ["O", "O", "O", "O", "O", "O", "O", "O", "O", "O", "O", "O", "Al", "Al", "Al", "Ga", "Ga", "Ga", "Ga", "Ga"], "cell": [[5.714, 0.0, 0.0], [-2.896094, 11.677226, 0.0], [0.0, 0.0, 2.998977]], "positions": [[0.150684, 1.926742, 0.0], [2.715958, 2.02016, 0.0], [0.032035, 5.791904, 0.0], [2.78587, 5.885322, 0.0], [0.101948, 9.657066, 0.0], [2.667221, 9.750483, 0.0], [4.233918, 0.046709, 1.499488], [1.549995, 3.818453, 1.499488], [4.115268, 3.911871, 1.499488], [-1.297363, 7.765355, 1.499488], [1.267911, 7.858773, 1.499488], [-1.416012, 11.630517, 1.499488], [2.935132, 3.970257, 0.0], [-0.117226, 7.706969, 0.0], [1.330821, 1.868356, 1.499488], [1.487085, 9.80887, 1.499488], [4.281982, 1.05095, 0.0], [-1.464076, 10.626275, 0.0], [-0.016029, 4.787663, 1.499488], [2.833934, 6.889563, 1.499488]]}, "structure_after_relaxing_A": {"symbols": ["O", "O", "O", "O", "O", "O", "O", "O", "O", "O", "O", "O", "Al", "Al", "Al", "Ga", "Ga", "Ga", "Ga", "Ga"], "cell": [[5.714, 0.0, 0.0], [-2.896094, 11.677226, 0.0], [0.0, 0.0, 2.980705]], "positions": [[0.205005, 1.951329, 0.0], [2.696097, 2.063401, 0.0], [0.014551, 5.828575, 0.0], [2.787297, 5.806799, 0.0], [0.078972, 9.606777, 0.0], [2.691846, 9.730443, 0.0], [4.241071, 0.052978, 1.490353], [1.565431, 3.800425, 1.490353], [4.069532, 3.901304, 1.490353], [-1.265554, 7.725155, 1.490353], [1.230886, 7.820729, 1.490353], [-1.414117, 11.720688, 1.490353], [2.908238, 3.9691, 0.0], [-0.115206, 7.678996, 0.0], [1.359752, 1.896518, 1.490353], [1.475144, 9.807301, 1.490353], [4.298675, 1.114489, 0.0], [-1.451098, 10.657827, 0.0], [-0.032273, 4.767763, 1.490353], [2.834809, 6.871658, 1.490353]]}}], "superlattice": {"thicknesses_A": {"β-Al₀.₇₅Ga₁.₂₅O₃": 10.4, "β-AlGaO₃": 10.3}, "atoms_held": [2, 5, 9, 12, 16, 19, 22, 25, 29, 32, 36, 39, 44, 47, 50, 53, 58, 61, 64, 67, 71, 74, 78, 81, 85, 88, 93, 96, 100, 103, 107, 110, 113, 116, 121, 124, 127, 130, 135, 138], "structure_before_relaxing_A": {"symbols": ["O", "O", "O", "O", "O", "O", "O", "O", "O", "O", "O", "O", "O", "O", "O", "O", "O", "O", "O", "O", "O", "O", "O", "O", "O", "O", "O", "O", "O", "O", "O", "O", "O", "O", "O", "O", "O", "O", "O", "O", "O", "O", "Al", "Al", "Al", "Al", "Al", "Al", "Al", "Al", "Al", "Al", "Ga", "Ga", "Ga", "Ga", "Ga", "Ga", "Ga", "Ga", "Ga", "Ga", "Ga", "Ga", "Ga", "Ga", "Ga", "Ga", "Ga", "Ga", "O", "O", "O", "O", "O", "O", "O", "O", "O", "O", "O", "O", "O", "O", "O", "O", "O", "O", "O", "O", "O", "O", "O", "O", "O", "O", "O", "O", "O", "O", "O", "O", "O", "O", "O", "O", "O", "O", "O", "O", "O", "O", "Al", "Al", "Al", "Al", "Al", "Al", "Al", "Al", "Al", "Al", "Al", "Al", "Al", "Al", "Ga", "Ga", "Ga", "Ga", "Ga", "Ga", "Ga", "Ga", "Ga", "Ga", "Ga", "Ga", "Ga", "Ga"], "cell": [[5.714, 0.0, 0.0], [-2.896094, 11.677226, 0.0], [0.0, 0.0, 20.762718]], "positions": [[0.205005, 1.951329, -0.0], [0.205005, 1.951329, 2.980705], [0.205005, 1.951329, 5.96141], [0.205005, 1.951329, 8.942115], [2.696097, 2.063401, 2.980705], [2.696097, 2.063401, 5.96141], [2.696097, 2.063401, 8.942115], [0.014551, 5.828575, -0.0], [0.014551, 5.828575, 2.980705], [0.014551, 5.828575, 5.96141], [0.014551, 5.828575, 8.942115], [2.787297, 5.806799, 2.980705], [2.787297, 5.806799, 5.96141], [2.787297, 5.806799, 8.942115], [0.078972, 9.606777, -0.0], [0.078972, 9.606777, 2.980705], [0.078972, 9.606777, 5.96141], [0.078972, 9.606777, 8.942115], [2.691846, 9.730443, 2.980705], [2.691846, 9.730443, 5.96141], [2.691846, 9.730443, 8.942115], [4.241071, 0.052978, 1.490353], [4.241071, 0.052978, 4.471058], [4.241071, 0.052978, 7.451763], [1.565431, 3.800425, 1.490353], [1.565431, 3.800425, 4.471058], [1.565431, 3.800425, 7.451763], [1.565431, 3.800425, 10.432468], [4.069532, 3.901304, 1.490353], [4.069532, 3.901304, 4.471058], [4.069532, 3.901304, 7.451763], [-1.265554, 7.725155, 1.490353], [-1.265554, 7.725155, 4.471058], [-1.265554, 7.725155, 7.451763], [-1.265554, 7.725155, 10.432468], [1.230886, 7.820729, 1.490353], [1.230886, 7.820729, 4.471058], [1.230886, 7.820729, 7.451763], [1.481977, 0.043462, 1.490353], [1.481977, 0.043462, 4.471058], [1.481977, 0.043462, 7.451763], [1.481977, 0.043462, 10.432468], [2.908238, 3.9691, -0.0], [2.908238, 3.9691, 2.980705], [2.908238, 3.9691, 5.96141], [2.908238, 3.9691, 8.942115], [-0.115206, 7.678996, 2.980705], [-0.115206, 7.678996, 5.96141], [-0.115206, 7.678996, 8.942115], [1.359752, 1.896518, 1.490353], [1.359752, 1.896518, 4.471058], [1.359752, 1.896518, 7.451763], [1.475144, 9.807301, 1.490353], [1.475144, 9.807301, 4.471058], [1.475144, 9.807301, 7.451763], [1.475144, 9.807301, 10.432468], [4.298675, 1.114489, -0.0], [4.298675, 1.114489, 2.980705], [4.298675, 1.114489, 5.96141], [4.298675, 1.114489, 8.942115], [-1.451098, 10.657827, 2.980705], [-1.451098, 10.657827, 5.96141], [-1.451098, 10.657827, 8.942115], [-0.032273, 4.767763, 1.490353], [-0.032273, 4.767763, 4.471058], [-0.032273, 4.767763, 7.451763], [2.834809, 6.871658, 1.490353], [2.834809, 6.871658, 4.471058], [2.834809, 6.871658, 7.451763], [2.834809, 6.871658, 10.432468], [0.190541, 1.925384, 11.908217], [0.190541, 1.925384, 14.859717], [0.190541, 1.925384, 17.811217], [2.701539, 2.04599, 11.908217], [2.701539, 2.04599, 14.859717], [2.701539, 2.04599, 17.811217], [2.701539, 2.04599, -0.0], [0.028913, 5.857295, 11.908217], [0.028913, 5.857295, 14.859717], [0.028913, 5.857295, 17.811217], [2.788993, 5.81993, 11.908217], [2.788993, 5.81993, 14.859717], [2.788993, 5.81993, 17.811217], [2.788993, 5.81993, -0.0], [0.116366, 9.631236, 11.908217], [0.116366, 9.631236, 14.859717], [0.116366, 9.631236, 17.811217], [2.627364, 9.751842, 11.908217], [2.627364, 9.751842, 14.859717], [2.627364, 9.751842, 17.811217], [2.627364, 9.751842, -0.0], [1.340946, 11.658544, 10.432468], [1.340946, 11.658544, 13.383967], [1.340946, 11.658544, 16.335467], [1.340946, 11.658544, 19.286968], [1.564414, 3.792623, 13.383967], [1.564414, 3.792623, 16.335467], [1.564414, 3.792623, 19.286968], [4.075411, 3.913229, 10.432468], [4.075411, 3.913229, 13.383967], [4.075411, 3.913229, 16.335467], [4.075411, 3.913229, 19.286968], [-1.257506, 7.763997, 13.383967], [-1.257506, 7.763997, 16.335467], [-1.257506, 7.763997, 19.286968], [1.253492, 7.884603, 10.432468], [1.253492, 7.884603, 13.383967], [1.253492, 7.884603, 16.335467], [1.253492, 7.884603, 19.286968], [1.47696, 0.018682, 13.383967], [1.47696, 0.018682, 16.335467], [1.47696, 0.018682, 19.286968], [2.910021, 3.966906, 11.908217], [2.910021, 3.966906, 14.859717], [2.910021, 3.966906, 17.811217], [-0.092116, 7.71032, 11.908217], [-0.092116, 7.71032, 14.859717], [-0.092116, 7.71032, 17.811217], [-0.092116, 7.71032, -0.0], [1.355932, 1.871707, 10.432468], [1.355932, 1.871707, 13.383967], [1.355932, 1.871707, 16.335467], [1.355932, 1.871707, 19.286968], [1.461974, 9.805519, 13.383967], [1.461974, 9.805519, 16.335467], [1.461974, 9.805519, 19.286968], [4.291152, 1.06268, 11.908217], [4.291152, 1.06268, 14.859717], [4.291152, 1.06268, 17.811217], [-1.473246, 10.614546, 11.908217], [-1.473246, 10.614546, 14.859717], [-1.473246, 10.614546, 17.811217], [-1.473246, 10.614546, -0.0], [-0.025199, 4.775933, 10.432468], [-0.025199, 4.775933, 13.383967], [-0.025199, 4.775933, 16.335467], [-0.025199, 4.775933, 19.286968], [2.843104, 6.901293, 13.383967], [2.843104, 6.901293, 16.335467], [2.843104, 6.901293, 19.286968]]}, "structure_after_relaxing_A": {"symbols": ["O", "O", "O", "O", "O", "O", "O", "O", "O", "O", "O", "O", "O", "O", "O", "O", "O", "O", "O", "O", "O", "O", "O", "O", "O", "O", "O", "O", "O", "O", "O", "O", "O", "O", "O", "O", "O", "O", "O", "O", "O", "O", "Al", "Al", "Al", "Al", "Al", "Al", "Al", "Al", "Al", "Al", "Ga", "Ga", "Ga", "Ga", "Ga", "Ga", "Ga", "Ga", "Ga", "Ga", "Ga", "Ga", "Ga", "Ga", "Ga", "Ga", "Ga", "Ga", "O", "O", "O", "O", "O", "O", "O", "O", "O", "O", "O", "O", "O", "O", "O", "O", "O", "O", "O", "O", "O", "O", "O", "O", "O", "O", "O", "O", "O", "O", "O", "O", "O", "O", "O", "O", "O", "O", "O", "O", "O", "O", "Al", "Al", "Al", "Al", "Al", "Al", "Al", "Al", "Al", "Al", "Al", "Al", "Al", "Al", "Ga", "Ga", "Ga", "Ga", "Ga", "Ga", "Ga", "Ga", "Ga", "Ga", "Ga", "Ga", "Ga", "Ga"], "cell": [[5.714, 0.0, 0.0], [-2.896094, 11.677226, 0.0], [0.0, 0.0, 20.762718]], "positions": [[0.197073, 1.93765, 0.007165], [0.206171, 1.948229, 2.981194], [0.205005, 1.951329, 5.96141], [0.206624, 1.949362, 8.936673], [2.695947, 2.061106, 2.980635], [2.696097, 2.063401, 5.96141], [2.696121, 2.061169, 8.936894], [0.021777, 5.843275, 0.010315], [0.014821, 5.833915, 2.982571], [0.014551, 5.828575, 5.96141], [0.014892, 5.835423, 8.936121], [2.787381, 5.808102, 2.980989], [2.787297, 5.806799, 5.96141], [2.788661, 5.809361, 8.935241], [0.098683, 9.619365, -0.040148], [0.083, 9.607324, 2.979283], [0.078972, 9.606777, 5.96141], [0.084964, 9.608177, 8.939285], [2.693066, 9.726491, 2.975132], [2.691846, 9.730443, 5.96141], [2.696036, 9.7242, 8.944146], [4.23937, 0.045925, 1.49845], [4.241071, 0.052978, 4.471058], [4.24323, 0.051742, 7.448583], [1.564915, 3.797194, 1.491075], [1.565431, 3.800425, 4.471058], [1.565926, 3.801353, 7.450152], [1.565911, 3.798259, 10.424476], [4.071488, 3.906327, 1.496185], [4.069532, 3.901304, 4.471058], [4.070799, 3.900472, 7.44887], [-1.264122, 7.744454, 1.490374], [-1.265554, 7.725155, 4.471058], [-1.265811, 7.729481, 7.448541], [-1.263559, 7.746681, 10.425279], [1.235126, 7.829257, 1.489037], [1.230886, 7.820729, 4.471058], [1.231096, 7.821659, 7.448066], [1.476817, 0.028246, 1.48722], [1.481977, 0.043462, 4.471058], [1.483236, 0.042916, 7.449879], [1.478284, 0.029318, 10.429111], [2.908959, 3.967897, 0.010592], [2.9082, 3.968045, 2.981588], [2.908238, 3.9691, 5.96141], [2.907829, 3.969287, 8.935735], [-0.112679, 7.685709, 2.983402], [-0.115206, 7.678996, 5.96141], [-0.111425, 7.686086, 8.934886], [1.358217, 1.885758, 1.490496], [1.359752, 1.896518, 4.471058], [1.360623, 1.895254, 7.44914], [1.485036, 9.809351, 1.47437], [1.475144, 9.807301, 4.471058], [1.476538, 9.808373, 7.453383], [1.485843, 9.809796, 10.441704], [4.294337, 1.087302, -0.003363], [4.299003, 1.113769, 2.981567], [4.298675, 1.114489, 5.96141], [4.299565, 1.115897, 8.935835], [-1.448914, 10.653495, 2.983526], [-1.451098, 10.657827, 5.96141], [-1.447377, 10.652566, 8.935818], [-0.029204, 4.77122, 1.494263], [-0.032273, 4.767763, 4.471058], [-0.031901, 4.768143, 7.450035], [2.840798, 6.87802, 1.496077], [2.834809, 6.871658, 4.471058], [2.835511, 6.875572, 7.446964], [2.841993, 6.879498, 10.419059], [0.19802, 1.938866, 11.906466], [0.190541, 1.925384, 14.859717], [0.189139, 1.928033, 17.811749], [2.699446, 2.054816, 11.906061], [2.701539, 2.04599, 14.859717], [2.701755, 2.048022, 17.811241], [2.698675, 2.054221, 0.00749], [0.022157, 5.844093, 11.903782], [0.028913, 5.857295, 14.859717], [0.02893, 5.851996, 17.813299], [2.789548, 5.813853, 11.905721], [2.788993, 5.81993, 14.859717], [2.7891, 5.818481, 17.811628], [2.788166, 5.813311, 0.008012], [0.100417, 9.620369, 11.952286], [0.116366, 9.631236, 14.859717], [0.113742, 9.631518, 17.809413], [2.662073, 9.740786, 11.969527], [2.627364, 9.751842, 14.859717], [2.626292, 9.755968, 17.804306], [2.659628, 9.742193, -0.058166], [1.344795, 11.723235, 10.416469], [1.34205, 11.664174, 13.378341], [1.340946, 11.658544, 16.335467], [1.340999, 11.664785, 19.294156], [1.565084, 3.795786, 13.386976], [1.564414, 3.792623, 16.335467], [1.564185, 3.795197, 19.288149], [4.072239, 3.905811, 10.419207], [4.075131, 3.907885, 13.382053], [4.075411, 3.913229, 16.335467], [4.073258, 3.908485, 19.292914], [-1.257567, 7.74905, 13.386748], [-1.257506, 7.763997, 16.335467], [-1.258169, 7.745156, 19.287222], [1.235698, 7.829165, 10.425914], [1.250982, 7.877048, 13.387288], [1.253492, 7.884603, 16.335467], [1.250689, 7.87655, 19.284438], [1.482767, 0.032146, 13.39164], [1.47696, 0.018682, 16.335467], [1.481049, 0.033061, 19.283996], [2.909573, 3.968927, 11.903646], [2.910021, 3.966906, 14.859717], [2.909871, 3.968171, 17.812023], [-0.101659, 7.695388, 11.907442], [-0.092116, 7.71032, 14.859717], [-0.093966, 7.703846, 17.813451], [-0.103356, 7.69513, 0.006337], [1.359695, 1.886663, 10.425259], [1.358265, 1.880646, 13.386948], [1.355932, 1.871707, 16.335467], [1.356683, 1.88171, 19.28758], [1.456427, 9.803166, 13.400523], [1.461974, 9.805519, 16.335467], [1.4551, 9.802947, 19.270077], [4.295358, 1.089329, 11.916287], [4.291152, 1.06268, 14.859717], [4.290424, 1.063627, 17.811969], [-1.45997, 10.634757, 11.915127], [-1.473246, 10.614546, 14.859717], [-1.47488, 10.61869, 17.814123], [-1.461333, 10.635225, -0.000826], [-0.028849, 4.770505, 10.42228], [-0.027231, 4.774157, 13.385403], [-0.025199, 4.775933, 16.335467], [-0.028328, 4.772661, 19.291012], [2.839603, 6.89819, 13.381462], [2.843104, 6.901293, 16.335467], [2.83819, 6.894908, 19.292632]]}}, "run_times": ["r²SCAN relaxation of a strained layer in the DFT code (20 atoms): 23 s on 16 vCPUs (AMD EPYC).", "r²SCAN bands and permittivity of a strained layer in the DFT code (20 atoms): 113 s on 16 vCPUs (Intel Xeon).", "r²SCAN, HSE06, dielectric-dependent hybrid and spin–orbit levels of a strained layer in the DFT code (20 atoms): 43 s on 16 vCPUs (AMD EPYC).", "r²SCAN relaxation of a strained layer in the DFT code (20 atoms): 27 s on 16 vCPUs (AMD EPYC).", "r²SCAN bands and permittivity of a strained layer in the DFT code (20 atoms): 363 s on 16 vCPUs (AMD EPYC).", "r²SCAN, HSE06, dielectric-dependent hybrid and spin–orbit levels of a strained layer in the DFT code (20 atoms): 111 s on 16 vCPUs (AMD EPYC).", "r²SCAN relaxation of the superlattice (140 atoms): 86 s on 16 vCPUs (AMD EPYC)."]}